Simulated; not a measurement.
{"formula": "BaNd2MnS5", "space_group": "I4/mcm", "property": "refractive index and optical absorption", "method": {"name": "r²SCAN by independent particles, moved to HSE06's gap, without excitons, local fields, phonons or spin–orbit coupling", "program": "our DFT code", "known_error": "We have no test on magnets or with 4f electrons held in the core, and in our tests on 54 other crystals with direct gaps over 1.2 eV, it missed the refractive index measured below the gap by 3% on average."}, "notes": ["In a magnet one shift for all transitions is crude, and those within an ion's own shell, which colour many such crystals, are missing. The 4f electrons of Nd are held in the core, so every transition from or to them is missing, and the real crystal can absorb light below these onsets.", "The onsets share the error of HSE06's gap. In our tests on eight chalcogenides of divalent manganese, HSE06 missed the measured gap by 0.3 eV on average, and was about 1 eV too narrow in the one oxide.", "Coordinates of k are in the reciprocal axes of the conventional cell.", "The remaining notes are on the crystal's structure and ground state.", "Nd is calculated as trivalent, with its 4f electrons held in the core, so their moment and levels are left out. Its PAW file is pslibrary's, regenerated with an added f projector that was set by agreement with VASP.", "r²SCAN can choose the wrong magnetic order, or give one to a crystal that really has none."], "caution": "The crystal's structure or ground state is in some doubt; see the notes after the results.", "values": {"refractive_index_at_long_wavelengths": 2.56, "electronic_permittivity": 6.53, "refractive_index_at_589_nm": 2.78, "refractive_index_at_589_nm_by_polarisation": {"across c": 2.77, "along c": 2.81}, "birefringence_at_long_wavelengths": 0.026, "birefringence_at_589_nm": 0.042, "abbe_number": null, "onset_of_direct_absorption_at_1_per_μm_eV": 2.43, "onset_above_band_gap_eV": 0.35, "onset_of_direct_absorption_at_10_per_μm_eV": 3.21, "direct_absorption_at_589_nm_per_μm": 0, "efficiency_of_an_ideal_solar_cell_0.5_μm_thick_by_direct_absorption_percent": 13.7}, "structure": {"cell": {"a": 7.911, "c": 13.772}, "sites": [["Ba", "4a", 0, 0, 0.25], ["Nd", "8h", 0.1618, 0.6618, 0], ["Mn", "4b", 0, 0.5, 0.25], ["S", "4c", 0, 0, 0], ["S", "16l", 0.1509, 0.6509, 0.3668]], "relaxed_in": "r²SCAN", "starting_structure": "a measured one from the Crystallography Open Database"}, "ground_state": {"method": "r²SCAN", "program": "our DFT code", "energy_above_hull_meV_per_atom": 8, "magnetic_order_without_4f_moments": "antiferromagnetic"}, "notes_on_the_results": {"notes": ["Every transition is moved up by 0.51 eV, which makes the least direct gap 2.09 eV, as in HSE06. That is also its band gap.", "The transition across r²SCAN's least direct gap, at the zone-boundary point k = (0, 0, 1), is forbidden or nearly so: its Kane energy 2|p|²/m is under 0.01 eV. The first transition at that point whose mean Kane energy is 1 eV or more lies 1.59 eV higher.", "Direct absorption that is under 1 per μm, but can still matter in a thick piece, begins at the least direct gap of 2.09 eV.", "Some polarisation reaches 1 per μm at 2.37 eV, and at 2.48 eV all of them do, a spread of 0.11 eV. By axis, it is first reached at 2.37 eV across c and 2.48 eV along c.", "Up to 9 eV, the mean ε₂, smoothed, has a peak of 9.6 at 5.9 eV.", "The mean index rises by 0.2367 from 656 to 486 nm, for an Abbe number of 7.5, which doesn't count, since the crystal absorbs at or near those wavelengths.", "Sunlight (AM1.5G) offers 12.7 mA/cm² above the band gap of 2.09 eV, of which a film 500 nm thick on a mirror, with no reflection at its front, absorbs 8.4. With only the radiative loss of a perfect absorber with that gap, a film's efficiency would be 13.7%.", "The remaining notes are on the crystal's structure and ground state.", "Without a U, the gap in r²SCAN of a compound with moments on an open d shell can be several times too narrow."]}, "run_times": {"this_property": ["Our DFT code, HSE06 single point with band energies (18 atoms, 16 k-points, bands at 4 k-points, spin-polarised): 4.6 min on 16 vCPUs (AMD EPYC).", "Our DFT code, r²SCAN single point with independent-particle optics, 2 runs (18 atoms, 5×5×5 k-mesh, spin-polarised): 49 s (1 k-point for the optics, 71 empty bands) and 7.1 min (120 empty bands) on 16 vCPUs (AMD EPYC).", "Together these used 3.3 vCPU-hours."]}}